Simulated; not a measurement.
{"formula": "Sm3MnGaS7", "space_group": "P6_3", "property": "altermagnetism and spin splitting", "method": {"name": "r²SCAN", "program": "our DFT code", "known_error": "Its classing of a given order agreed with a second analysis for all 137 antiferromagnets in our tests, and r²SCAN overstated the largest splitting by 40% in the one metal that we set against photoemission (Yang et al., arXiv:2405.12575)."}, "notes": ["These values belong to the calculated collinear order, which may well not be the real one, and another order would have others.", "A mean splitting is over a k-mesh with points where symmetry allows no splitting, which in our tests made it typically 5% too low, and can hide most of a small one.", "The class leaves out the moments of the 4f electrons that are held in the core, and so holds only while those have no order of their own.", "The remaining notes are on the crystal's structure and ground state.", "Sm is calculated as trivalent, with its 4f electrons held in the core, so their moment and levels are left out. Its PAW file is pslibrary's, regenerated with an added f projector that was set by agreement with VASP.", "Sm's empty 4f level may really lie below the conduction band, and narrow the gap.", "r²SCAN can choose the wrong magnetic order, or give one to a crystal that really has none."], "caution": "Some of these results are doubtful; see the notes after them.", "structure": {"cell": {"a": 9.863, "c": 6.159}, "sites": [["Sm", "6c", 0.1511, 0.3781, 0], ["Mn", "2a", 0, 0, 0.31], ["Ga", "2b", "1/3", "2/3", 0.4223], ["S", "2b", "1/3", "2/3", 0.7868], ["S", "6c", 0.1, 0.2398, 0.5751], ["S", "6c", 0.0928, 0.5728, 0.2692]], "relaxed_in": "r²SCAN", "starting_structure": "a calculated one from the Materials Project"}, "values": {"is_altermagnet_without_4f_moments": true, "largest_spin_moment_within_a_sphere_without_4f_moments_μB": 4.2, "wave_type": "g", "mean_splitting_in_the_top_1_eV_of_filled_states_eV": 0.019, "mean_splitting_in_the_bottom_1_eV_of_empty_states_eV": 0.021, "largest_splitting_in_those_filled_states_eV": 0.067, "is_clearly_below_other_sorts_of_order": false, "best_other_order_less_best_altermagnet_meV_per_magnetic_atom": 0.1}, "ground_state": {"method": "r²SCAN", "program": "our DFT code", "energy_above_hull_meV_per_atom": 0, "magnetic_order_without_4f_moments": "antiferromagnetic"}, "notes_on_the_results": {"notes": ["In the calculated order, spins are opposed in all of the Mn–Mn pairs at 3.08 Å. The real crystal's pattern can be another.", "It is an altermagnet, of g-wave type. No translation or inversion takes one spin's atoms to the other's, but a sixfold screw rotation does. So the two spins' bands are split, with a sign that changes across four surfaces through Γ. Of the orders that were searched, the best that isn't an altermagnet lies within 0.5 meV per Mn of it, which is too close to rank. That compares the best order of each sort on the structure and k-points of the search's rougher runs, and so leaves out what each gains by relaxing. The two oppose about the same shares of the near pairs of spins, so a list of orders by those shares may show them as one. An order that alternates from cell to cell is no altermagnet. For each of the 3 distinct ways to double the cell, the one that is most like this order was also run, with no atom moved from this order's own relaxed structure. The lowest of those, which alternates across the (100) planes, lies within 0.5 meV per Mn of it, which is too close to rank. The energy that is given for the best other order counts the lowest of the doubled cells too.", "The splittings leave out spin–orbit coupling, and are between each band and the same band of the other spin at its k-point. The largest splitting found in the top 1 eV of the filled states is 0.067 eV, between −0.11 and −0.05 eV from the valence top, at a point near k = (0.3, 0, 0.36). Bands are paired in order of energy, which understates a splitting where they cross. Here k is in the reciprocal axes of the conventional cell.", "The remaining notes are on the crystal's structure and ground state.", "Without a U, the gap in r²SCAN of a compound with moments on an open d shell can be several times too narrow."]}, "run_times": {"this_property": ["Our DFT code, r²SCAN single point, 3 runs (48 atoms, 48 k-points, spin-polarised): 39 to 82 s each on 16 vCPUs (AMD EPYC), summing to 3.1 min."]}}